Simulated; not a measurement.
{"formula": "Cu2Al2TeSe3", "space_group": "C2", "property": "elastic stiffness", "method": {"name": "r²SCAN, from the stresses under strains of about 1% with the atoms relaxed, at 0 K", "program": "dft", "known_error": "In our tests of r²SCAN on semiconductors and insulators without moments, the bulk modulus was typically 6% from the measured one (167 crystals), and the shear modulus 4%, mostly too high (57)."}, "notes": ["The constants are the independent ones, in Voigt's notation, with x along a and y in the plane of a and b.", "The first three moduli are a polycrystal's, as Hill's means of Reuss's and Voigt's bounds, and they give the sound speeds and the Debye temperature. The hydrostatic bulk modulus is a single crystal's, in the limit of zero pressure. The minimum conductivity is Cahill's estimate of what vibrations alone would carry in the same solid fully disordered, at high temperature, and isn't the crystal's.", "An elastically stable crystal can still have unstable vibrations.", "The values leave out spin–orbit coupling.", "The remaining notes are on the crystal's structure and ground state.", "r²SCAN puts Cu's and Ag's filled d levels too high, so such a compound's gap is typically 0.6 to 1.1 eV too narrow, and can close."], "structure": {"cell": {"a": 12.59, "b": 5.707, "c": 5.71, "beta": 116.33}, "sites": [["Cu", "4c", 0.1308, 0, 0.8678], ["Al", "4c", 0.1294, 0.5241, 0.3908], ["Te", "2a", 0, 0.2559, 0], ["Se", "2b", 0, 0.7636, 0.5], ["Se", "4c", 0.25, 0.2647, 0.746]], "relaxed_in": "r²SCAN", "starting_structure": "a calculated one from the Open Quantum Materials Database"}, "values": {"bulk_modulus_GPa": 66.8, "shear_modulus_GPa": 30.2, "young_modulus_GPa": 78.8, "poisson_ratio": 0.3, "elastically_stable": true, "elastic_constants_GPa": {"C11": 109, "C12": 54.3, "C13": 40.4, "C22": 92.8, "C23": 53.2, "C33": 104, "C44": 40.7, "C55": 27.1, "C66": 41.1, "C15": -11.2, "C25": 1.4, "C35": 11.3, "C46": 0.4}, "density_g_per_cm3": 4.93, "hydrostatic_bulk_modulus_GPa": 66.8, "bulk_modulus_bounds_GPa": [66.8, 66.8], "shear_modulus_bounds_GPa": [28.1, 32.3], "universal_anisotropy_index": 0.75, "bulk_over_shear_modulus": 2.21, "young_moduli_along_x_y_z_GPa": [69.1, 53.4, 66.9], "linear_compressibilities_along_x_y_z_per_TPa": [4.65, 5.03, 5.28], "longitudinal_sound_speed_km_per_s": 4.66, "transverse_sound_speed_km_per_s": 2.48, "mean_sound_speed_km_per_s": 2.77, "debye_temperature_K": 290, "minimum_lattice_thermal_conductivity_W_per_m_K": 0.66}, "ground_state": {"method": "r²SCAN", "program": "dft", "energy_above_hull_meV_per_atom": 16, "magnetic_order": "none"}, "run_times": {"this_property": ["r²SCAN relaxation in a fixed cell for the elastic constants, 9 runs (8 atoms, 96 k-points): from 19 s (3 steps) to 77 s (4 steps) on 4 vCPUs, summing to 7.7 min."]}}